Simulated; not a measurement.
{"formula": "B6O", "space_group": "R-3m", "property": "relaxed structure and ground state", "method": {"name": "SCAN", "program": "VASP 6.6.1", "in_general": "The crystal is relaxed with density functional theory in VASP, a plane-wave PAW code, using SCAN, a meta-GGA functional, with spin. DFT starts from a learned potential's guess (PET-MAD or PET-OMat) where that lies near the starting structure, and from the starting structure too where the guess goes far. A few collinear magnetic orders are tried wherever a moment survives, and the relaxation keeps the starting symmetry unless such an order lowers it. All this is at 0 K, for perfectly ordered crystals, without zero-point energy, spin–orbit coupling, a Hubbard U or long-range dispersion forces. VASP gives the energies, forces and stresses, and our own optimiser moves the atoms and the cell, with the stress corrected for the finite cutoff."}, "structure": {"cell": {"a": 5.361, "c": 12.256}, "sites": [["B", "18h", 0.1105, 0.8895, 0.3873], ["B", "18h", 0.1582, 0.8418, 0.1404], ["O", "6c", 0, 0, 0.1219]], "relaxed_in": "SCAN", "starting_structure": "a measured one from the Crystallography Open Database", "before_relaxation": {"space_group": "R-3m", "cell": {"a": 5.374, "c": 12.331}, "sites": [["B", "18h", 0.1123, 0.8877, 0.3877], ["B", "18h", 0.152, 0.848, 0.138], ["O", "6c", 0, 0, 0.125]]}}, "values": {"volume_Å3_per_atom": 7.26, "density_g_per_cm3": 2.64, "formation_energy_eV_per_atom": -0.76, "band_gap_eV": 2.18, "least_direct_gap_eV": 2.18, "magnetic_order": "none"}, "measured": ["Measured at an unlisted temperature: a = 5.374 Å and c = 12.331 Å (AIP Conference Proceedings 231, 201, 1991; COD 1540089). The relaxed volume is 1.1% smaller. In the measured cell, the relaxed fractional coordinates put every atom within 0.07 Å of its measured place."], "notes_on_the_results": {"notes": ["Relaxed B₆O: space group R-3m, 14 atoms in the primitive cell, 7.26 Å³ per atom, 2.64 g/cm³", "Neighbours: B1 has 6 B (1 at 1.69, 4 at 1.78 and 1 at 1.81 Å). B2 has 1 O at 1.49 Å and 5 B (2 at 1.75, 2 at 1.78 and 1 at 1.81 Å). O has 3 B at 1.49 Å.", "Formation energy: −0.760 eV per atom, from α-rhombohedral B (space group R-3m) and O₂ molecules.", "Magnetism: no moments survive from a start with parallel spins.", "Band gap (SCAN): 2.18 eV, direct, at the zone-boundary point k = (0, 0, 1.5). Here k is in the reciprocal axes of the conventional cell."]}, "run_times": {"this_calculation": ["VASP, SCAN single point, 2 runs (14 atoms): 66 s (4×4×4 k-mesh, spin-polarised, light settings) and 91 s (6×6×6 k-mesh) on 4 vCPUs (AMD EPYC).", "The learned potential PET-OMat, finite-difference Hessian to precondition DFT's relaxation (14 atoms): 9 s on 4 vCPUs (Intel Xeon).", "VASP, SCAN relaxation (14 atoms, 4×4×4 k-mesh, 3 steps): 2.2 min on 4 vCPUs (AMD EPYC).", "VASP, SCAN single point with band energies (14 atoms, 108 k-points, bands at 68 k-points): 3.3 min on 4 vCPUs (AMD EPYC).", "Together these used 33 vCPU-minutes."]}}